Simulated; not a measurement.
{"film": "amorphous In–Zn oxide (In:Zn = 5:1)", "defect": "one added H", "method": "Plane-wave PAW DFT in VASP 6.6.1, with the potentials In_d, Ga_d_GW, Zn, O and H, at 450 eV, in a periodic amorphous cell of about 72 metal atoms, made self-consistent at the one k-point (¼, ¼, ¼). Each run begins with a rough one in PBEsol, which in a charged cell gives a BRMIX warning, as it starts from neutral atoms. Every run is a single point at a structure that r²SCAN relaxed in our DFT code, in a cell that a learned potential had quenched. A defect's structure is a minimum from a search about one site. It needn't be the lowest there, nor its charge the stable one. The cell has one defect for about 100 O, and a uniform background cancels any charge. Its O are matched to the perfect film's by the least movement, which also names any vacant site, and a distance from the defect is from the nearest of that site and its H. r²SCAN and LAK are meta-GGAs, and HSE06 is a screened hybrid. A shift is a core electron's binding energy, as XPS sees it, less its element's mean in the perfect cell. An initial-state shift has no hole, and is that of the depth of r²SCAN's 1s level, for the metals too. A shift with the hole comes from the cost in total energy of taking an electron from one atom's O 1s, In 3d, Ga 2p or Zn 2p shell and out of the cell, while the valence electrons relax, without spin, and the atoms and the other core electrons are held. That cost less the 1s level's depth is set against its mean over eight O, or two atoms of that metal, drawn at random from the perfect cell, and the difference is added to the initial-state shift. A defect's cell is aligned with the perfect one on the levels of the half of the atoms that lie furthest from the defect. The atoms described are any hydroxyl's O, the nearest metal to any H on metal and, where electrons are trapped, the nearby metal or pair of metals whose spheres gain most s electrons in r²SCAN. Beside an H, those must also match the metals that hold the electrons in our DFT code. If that leaves no O or no metal, the most changed one is added, which is that within 4 Å whose 1s level the defect moves most, up or down. In, Ga and Zn count as bonded to O within 2.65, 2.35 and 2.5 Å, and to H within 2.45, 2.2 and 2.25, and H to O within 1.3.", "film's_making": "The film is modelled by 7 cubic, periodic and stoichiometric cells of 174 atoms, with no surface and no hydrogen of their own. A learned potential cooled each from a melt, at 30 K/ps from 1,900 to 700 K, at no pressure. Most compositions were cooled more slowly, but those like this one then tend to crystallise. 1 more of this film's cells was dropped for beginning to crystallise. r²SCAN relaxed the cells to zero pressure, though a cube keeps a shear stress of about 1 GPa, and aged them: it put a vacancy (neutral, and +2) or a proton at each O, or a hydride beside each metal atom, relaxed, undid that and relaxed again, and kept any form that was over 0.04 eV lower with no O–O or metal–metal bond. A wider search can still find lower ones. A sputtered or ALD film isn't made so, and its structure may differ.", "known_errors": "An initial-state shift can have the wrong sign beside a defect: in our first 450 or so defects, r²SCAN's hole added 0.4 to 1.0 eV at a hydroxyl, and took 0.3 to 1.0 eV from a metal with trapped electrons, 0.2 ± 0.1 from a hydride's metal and 0.1 ± 0.2 from an O beside a vacancy. Beside a charged defect that was alone, with no free carriers, the shifts would be roughly 0.2 eV higher for each positive charge and lower for each negative one, which can be 100% of them, and that isn't added. The few drawn atoms leave the zero of the shifts with a hole unsure by about 0.04 eV, or 8% of a shift of 0.5 eV. In five defects' cells, a cutoff of 600 eV or four k-points moved r²SCAN's shifts by at most 0.01 eV, or 2% of their mean size. Between gases, such shifts were within about 5% of those of PySCF with all electrons, though each metal had only two or three gases. No larger cell was tried, and no second code has repeated a film.", "lab_check": "Against hydroxyls' measured O 1s shifts in eight crystalline hydroxides and oxyhydroxides, r²SCAN's were 14% (0.16 eV) off on average, mostly too small, which passes our bar of 25%. LAK's and HSE06's were 12% off. In amorphous InGaZnO₄, ZnGa₂O₄ and ZnAl₂O₄, seven separations of O 1s from a metal's line, less the same in that metal's own oxide, were 92% (0.23 eV) off in r²SCAN, which misses that bar, though the sources themselves scatter by 0.1 to 0.3 eV. The shifts of metal–metal bonds in GaSe and InSe had the right sign and were 33% too small, but are too few for a test. No shift at a vacancy or a hydride was checked.", "series": "XPS shifts: added H atoms in amorphous In–Zn oxide (In:Zn = 5:1)", "cell": {"name": "cell 6, site 158", "atoms_with_no_defect": "In60 Zn12 O102", "side_Å": 13.24, "film's_density_g/cm³": 6.63}, "charge": "+1", "hydrogen_is": "a hydroxyl", "atoms_within_4_Å_of_the_defect_or_described_below,_by_their_numbers_in_this_cell,_xyz_in_Å": "H 174: 0.00 0.00 0.00; O 131: 0.45 0.03 -0.86; O 158: -0.47 -1.20 1.50; O 129: -0.13 1.68 1.50; Zn 62: -2.10 -1.29 0.58; In 54: 1.77 -1.70 -0.74; O 83: -2.64 0.45 0.00; In 25: -1.45 2.31 0.05; In 30: 2.12 1.39 1.43; O 149: 2.70 -0.63 0.99; In 55: 1.83 1.51 -1.93; In 15: -0.62 0.20 3.00; O 92: 0.55 3.06 -1.16; In 22: 0.12 -0.72 -3.29; O 150: 2.23 -0.52 -2.57; O 156: -1.91 -0.90 -2.83; Zn 61: 0.32 -2.85 2.09; O 126: 0.39 -2.66 -2.33; O 130: 1.32 -3.32 0.39; O 75: 1.54 0.45 3.40; In 33: -3.15 0.65 -2.06; O 148: -2.52 -2.85 -0.43; O 172: 3.03 2.34 -0.38; O 142: -2.28 2.53 -1.80; O 161: 0.22 1.40 -3.59", "atoms": [{"line": "O 1s of atom 131", "is": "a hydroxyl's O", "neighbours_(and_how_many_O_each_metal_has)": "In at 2.18 Å (6 O), In at 2.29 Å (6 O), In at 2.56 Å (6 O); H at 0.975 Å", "from_the_defect_Å": 0.97, "in_the_perfect_film": "In at 2.18 Å (6 O), In at 2.25 Å (6 O), In at 2.25 Å (7 O), In at 2.28 Å (6 O)", "moved_from_there_Å": 0.76, "initial-state_shift_in_r²SCAN_eV": 0.42, "of_which_the_change_from_the_perfect_film_eV": 0.6, "shift_with_the_hole_eV": {"r²SCAN": 1.13, "LAK": 1.3, "HSE06": 1.12}}, {"line": "In 3d of atom 54", "is": "the most changed metal within 4 Å", "neighbours": "O at 2.03, 2.18, 2.22, 2.24, 2.24 and 2.32 Å; nearest metal In at 3.19 Å", "from_the_defect_Å": 2.56, "in_the_perfect_film": "O at 2.04, 2.18, 2.19, 2.25, 2.39 and 2.42 Å; nearest metal In at 3.28 Å", "moved_from_there_Å": 0.28, "initial-state_shift_in_r²SCAN_eV": -0.13, "of_which_the_change_from_the_perfect_film_eV": -0.31, "shift_with_the_hole_eV": {"r²SCAN": -0.18, "LAK": -0.16, "HSE06": -0.18}}], "other_atoms_within_4_Å": {"columns": "the atom (and its neighbours), its distance from the defect in Å, its initial-state shift in r²SCAN, and the change in that from the perfect film, in eV", "rows": ["O 158 (InZn2) 1.98 -0.32 -0.02", "O 129 (In4) 2.25 -0.02 0.12", "Zn 62 (4 O) 2.53 0.02 -0.02", "O 83 (In3Zn) 2.68 0.12 0.00", "In 25 (6 O) 2.73 -0.21 -0.01", "In 30 (6 O, was 7 O) 2.91 0.16 -0.09", "O 149 (In4) 2.94 0.06 0.08", "In 55 (6 O) 3.06 -0.07 0.30", "In 15 (6 O) 3.07 -0.35 -0.10", "O 92 (In4) 3.32 -0.22 0.10", "In 22 (6 O, was 5 O) 3.37 0.11 -0.19", "O 150 (In4) 3.44 0.08 -0.15", "O 156 (In3) 3.53 0.17 -0.04", "Zn 61 (4 O) 3.54 -0.39 0.04", "O 126 (In4) 3.56 -0.02 -0.11", "O 130 (In2Zn2) 3.59 -0.33 -0.06", "O 75 (In4) 3.76 0.27 -0.05", "In 33 (5 O) 3.82 0.01 0.06", "O 148 (In3Zn) 3.82 0.32 0.02", "O 172 (In4) 3.85 0.23 0.41", "O 142 (In3) 3.85 -0.28 0.15", "O 161 (In3Zn) 3.86 0.08 -0.08"]}, "initial-state_shifts_in_r²SCAN_of_the_cell's_101_O_other_than_a_hydroxyl's": {"mean_change_from_the_perfect_film_of_the_14_within_4_Å_eV": 0.03, "greatest_eV": {"here": 0.66, "at_the_same_sites_in_the_perfect_film": 0.66}, "number_over_+0.8_eV": {"here": 0, "at_the_same_sites_in_the_perfect_film": 0}}, "rough_addition_to_the_shifts_beside_the_defect_if_it_were_alone,_with_no_background_or_free_carriers,_as_a_point_charge_in_the_film's_calculated_static_permittivity_eV": 0.17, "mean_seconds_for_one_hole_on_16_vCPUs,_with_the_last_two_starting_from_r²SCAN's_orbitals": {"the start in PBEsol": 252, "r²SCAN": 378, "LAK": 556, "HSE06": 2360}, "run_times": ["r²SCAN ground state, with core levels and field gradients, in VASP, 2 runs (174 to 175 atoms): 497 to 717 s each on 16 vCPUs (AMD EPYC, Intel Xeon).", "single points with a core hole in r²SCAN, then LAK, then HSE06, in VASP, 2 runs (175 atoms): 3,428 to 3,667 s each on 16 vCPUs (AMD EPYC, Intel Xeon).", "LAK ground state, with core levels and field gradients, in VASP (175 atoms): 728 s on 16 vCPUs (Intel Xeon).", "HSE06 ground state, with core levels and field gradients, in VASP (175 atoms): 3,214 s on 16 vCPUs (Intel Xeon)."]}